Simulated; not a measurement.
{"step": "Ti(NH)F3* → Ti(HF)NF2*", "face": "TiN(100)", "about": "Part of a network of reactions for the thermal atomic layer deposition of TiN on itself. The slab was cut from the crystal at rev-vdW-DF2's lattice (a = 4.230 Å), and is 6.4 Å thick, with its lowest 50% of atoms held and N and Ti outermost. In rev-vdW-DF2 it had the lowest surface energy of 6 endings with the film's own formula, of 6 low-index faces that aren't polar, each in its smallest cell. In rev-vdW-DF2's tests of this slab with Cl, CO and an adatom, a finer k-mesh than the energies' moved an energy of adsorption by up to 0.03 eV (1.4%), a wider cell (where the site was the same) by 0.010 eV (0.5%), and more held layers by 0.12 eV (6.2%), where the percentages are of those energies' mean size. Its low work function can bring the program's warning of density in the vacuum, but 7.5 Å more vacuum moved the energies of NH₃, NH₂ and Br by under 0.001 eV (0.1% of their binding). Vibrations are taken on a rigid slab, so by the reduced mass the stretch of a bond to one of its N, other than H's, can be a quarter or more too low.", "method": "Plane-wave PAW DFT in our DFT code. rev-vdW-DF2 made the structures and vibrations, from starts that learned potentials proposed, and r²SCAN+rVV10, optB88-vdW and RPBE are single points on those structures. optB88-vdW is close kin to rev-vdW-DF2, so their agreement shows little, and RPBE has no dispersion, so it binds large fragments too weakly. A star marks what is adsorbed. Each fragment is alone in its cell on a clean face, where a film that grows is crowded and rough. Energies are electronic, with no zero-point energy unless they say so. The slab is Ti48N48, with its lowest 48 atoms held, in a cell of 1.07 nm² by 25 Å, with a dipole correction. Its k-mesh is 2×2 shifted for structures and 3×3 for energies, which are extrapolated from a Gaussian smearing of 0.2 eV. Each energy had a search for lower electronic states. rev-vdW-DF2's also tested for a magnet, and the other methods have spin only where it found one. Wavenumbers are with the slab held still, so by the reduced mass the stretch of a bond to one of its atoms is too low, by up to about half where that atom is much the lighter. Reactants and products are each at their lowest found, and apart, from runs that aren't among those timed here. Atoms count as bonded within 1.22 times the sum of their covalent radii plus 0.1 Å, and hollows of different stacking aren't told apart.", "search": "The learned potential PET-MAD began 36 scans and 80 guesses with the bonds half made, and refined the lowest, which it also tried at 24 other places. Another learned potential climbed from 32 copies of the lowest tops. DFT tried 2 of the lowest paths, and a lower one may exist. Moves between sites and conformers are taken to be faster than the step. One calculator jumped between all these structures, which is the likely cause of any warning on its trajectory's energy.", "known_errors": ["Against 15 barriers of small molecules on Ru, Rh, Ir and NiAl, derived from measurements (three are those of functionals that match molecular beams, one of them RPBE), the mean absolute error was 0.41 eV (46% of the mean size) in rev-vdW-DF2, 0.50 (55%) in r²SCAN+rVV10, 0.35 (39%) in optB88-vdW and 0.16 (18%) in RPBE. On average rev-vdW-DF2 put the 7 from the gas 0.56 eV (77%) too low, the 5 splittings on the surface 0.29 eV (31%) too low and the 3 recombinations 0.28 eV (22%) too high. In rev-vdW-DF2, 29 differences between them of over 0.2 eV (0.87 on average) were 58% off, and 86% had the right sign. So rev-vdW-DF2 missed our pass mark (0.2 eV and 25%, with differences under 50% off and 85% right in sign). RPBE met it. Trends between faces are barely tested. No measured case had a halogen, a precursor or a large ligand, or was on Mo or a silicide.", "In all 26 whole reactions that were checked against tabulated enthalpies (of metal halides, carbonyls and RuO₄), all four methods put the way from the gaseous precursor to the film too far uphill, by a mean 1.6 to 1.9 eV a molecule (47% to 57% of the mean size). Their spread doesn't show this error, and how it's shared among the steps is unknown.", "A random 162 steps were searched again on PET-MAD alone, about three times as hard and from another seed. In rev-vdW-DF2 its top was over 0.1 eV lower (about 14% of a typical barrier) in 24, and that much higher in 11. Only 10 of the lower ones were converged saddles that lead to the products, and those were at most 0.5 eV lower.", "As a test of the program alone, VASP made r²SCAN+rVV10 single points on the same structures for 1099 steps of smaller fragments without spin. Its barriers differed from our DFT code's by a mean 0.004 eV (0.6% of their mean size), and by at most 0.03."], "outcome": "The top is a saddle that was converged on DFT's forces, with a negative curvature along its mode. DFT relaxations from its two sides gave the structures before and after it. Those could stop at 0.05 eV/Å, so either may be a shelf and no true minimum.", "top_above_the_reactants_eV": {"rev-vdW-DF2": 2.44, "r²SCAN+rVV10": 2.65, "optB88-vdW": 2.5, "RPBE": 2.16, "range": "0.49 eV, 20% of their mean size (0.21 eV without RPBE)"}, "reaction_energy_eV": {"rev-vdW-DF2": 2.27, "r²SCAN+rVV10": 2.45, "optB88-vdW": 2.32, "RPBE": 2.13, "range": "0.32 eV, 14% of their mean size (0.18 eV without RPBE)", "signs": "agree"}, "rates": {"about": "By transition-state theory, at kT/h over the highest in free energy of the top and the two sides, with no tunnelling, diffusion or count of equivalent paths. Where two fragments meet, a constant is per site, and is to be multiplied by both coverages. The adsorbate's atoms vibrate harmonically on a rigid slab, with imaginary modes and those under 50 cm⁻¹ raised to that, which understates the entropy of what is loosely bound.", "°C": [200, 300, 400], "forward": {"rev-vdW-DF2_zero_point_change_to_the_top_eV": -0.02, "rev-vdW-DF2_prefactor_over_the_top_at_300_°C_per_s": "6.2e+13", "log10_rate_constant_per_s": {"rev-vdW-DF2": [-12.1, -7.5, -4.3], "r²SCAN+rVV10": [-14.3, -9.4, -5.9], "optB88-vdW": [-12.8, -8.1, -4.8], "RPBE": [-9.2, -5.2, -2.4], "range": [5.1, 4.2, 3.5], "range_without_RPBE": [2.2, 1.9, 1.6]}}, "backward": {"rev-vdW-DF2_zero_point_change_to_the_top_eV": -0.02, "rev-vdW-DF2_prefactor_over_the_top_at_300_°C_per_s": "2.0e+13", "log10_rate_constant_per_s": {"rev-vdW-DF2": [11.6, 11.9, 12.2], "r²SCAN+rVV10": [11.3, 11.7, 12.0], "optB88-vdW": [11.4, 11.8, 12.1], "RPBE": [13.0, 13.1, 13.1], "range": [1.7, 1.4, 1.1], "range_without_RPBE": [0.3, 0.2, 0.2]}}}, "in_rev-vdW-DF2": {"apart": {"Ti(NH)F3*": "Ti to 1 N and 4 Ti; F to 1 Ti (×3); N to 1 Ti", "Ti(HF)NF2*": "Ti to 1 N and 4 Ti; F to 1 Ti (×3); N to 1 Ti"}, "along_the_path": {"before": {"eV_against_the_top_on_the_structures_mesh": -2.12, "parting_N5–H6_Å": 1.02, "forming_F4–H6_Å": 3.46, "bonded": "Ti to 1 N and 4 Ti; F to 1 Ti (×2); N to 1 Ti"}, "top": {"eV_against_the_top_on_the_structures_mesh": 0.0, "parting_N5–H6_Å": 2.98, "forming_F4–H6_Å": 0.94, "bonded": "Ti to 1 N and 4 Ti; F to 1 Ti (×2); N to 1 Ti"}, "after": {"eV_against_the_top_on_the_structures_mesh": -0.15, "parting_N5–H6_Å": 3.4, "forming_F4–H6_Å": 0.98, "bonded": "Ti to 1 N and 4 Ti; F to 1 Ti (×2); N to 1 Ti"}}, "at_the_top": {"bonds_to_the_slab_Å": {"Ti1–N(s)": [1.99], "Ti1–Ti(s)": [2.75, 3.02, 3.04, 3.3], "F2–Ti(s)": [2.15], "F3–Ti(s)": [2.15], "N5–Ti(s)": [1.91]}, "own_bonds_Å": {"Ti1–F2": 1.98, "Ti1–F3": 1.96, "Ti1–F4": 2.29, "Ti1–N5": 1.72, "F4–H6": 0.94}, "bader_charge_e": -0.79, "bader_charges_e": {"Ti1": 1.87, "F2": -0.76, "F3": -0.75, "F4": -0.71, "N5": -1.16, "H6": 0.72}, "work_function_eV": {"clean": 3.17, "with_it": 3.28}, "d_band_centre_of_the_bonded_atoms_when_clean_eV": 0.79, "largest_move_of_a_slab_atom_Å": 0.29, "wavenumbers_cm-1": "189i 60 99 140 152 154 186 218 261 280 301 323 430 487 533 584 847 3795", "structure_Å": "Ti1 0.00 0.00 2.03; F2 0.78 -1.82 2.09; F3 0.04 1.96 2.09; F4 0.38 -0.18 4.28; N5 -1.68 -0.36 2.01; H6 -0.08 -0.98 4.45; Ti(s) -1.93 -0.40 0.11; Ti(s) 0.69 -2.11 -0.04; Ti(s) 2.41 0.47 -0.17; Ti(s) -0.17 2.19 -0.04; N(s) 0.26 0.04 0.06"}}, "run_times": ["a search for a fragment's poses with the learned potential PET-MAD (102 atoms): 417 s on 16 vCPUs (Intel Xeon).", "a search for a step's saddles with the learned potential PET-MAD (102 atoms): 2,306 s on 16 vCPUs (AMD EPYC).", "rev-vdW-DF2 search for a saddle and its ends in our DFT code, with the learned potential PET-MAD choosing the steps, 2 runs (102 atoms): 1,647 to 2,389 s each on 16 vCPUs (AMD EPYC, Intel Xeon).", "rev-vdW-DF2 relaxation of a slab in our DFT code (96 atoms): 72 s on 16 vCPUs (Intel Xeon).", "rev-vdW-DF2 single point on a slab in our DFT code, with a search for lower electronic states, 3 runs (96 to 102 atoms): 53 to 339 s each on 16 vCPUs (AMD EPYC, Intel Xeon).", "r²SCAN+rVV10 single point on a slab in our DFT code, with a search for lower electronic states, 2 runs (96 to 102 atoms): 141 to 166 s each on 16 vCPUs (AMD EPYC).", "optB88-vdW single point on a slab in our DFT code, with a search for lower electronic states, 2 runs (96 to 102 atoms): 53 to 168 s each on 16 vCPUs (AMD EPYC, Intel Xeon).", "RPBE single point on a slab in our DFT code, with a search for lower electronic states, 2 runs (96 to 102 atoms): 85 to 125 s each on 16 vCPUs (Intel Xeon).", "searches for saddles and their ends with a learned potential, and not DFT (102 atoms): 38 s on one shared H100.", "rev-vdW-DF2 force constants of an adsorbate by finite differences in our DFT code (102 atoms): 464 s on 16 vCPUs (AMD EPYC)."]}